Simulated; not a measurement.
{"formula": "La2MgTiO6", "space_group": "R-3", "property": "orbital make-up of the electronic states", "method": {"name": "r²SCAN, with Löwdin's projections of the states", "program": "our DFT code", "known_error": "In our tests on 61 crystals, our DFT code and VASP agreed within 0.05 eV on a centre and 1 point on a share nine times in ten, but another choice of orbitals often changes a share by 10 to 60% of itself, and typically moves a centre by 0.1 eV, or by 0.3 for an early metal's d and 0.7 for a metal's p."}, "notes": ["Our DFT code projects the states on free atoms' orbitals, made orthogonal by Löwdin's method, and our own script averages over energy, so counts and shares are approximate.", "A shell's centre is the mean energy of the middle 80% of its filled states, over all its element's atoms, and its marks are the means around their 10% and 90% points. Its count includes its share of the bonds, so a formally empty shell has one too.", "What a shell has below the lowest energy that is counted, as in the 2s bands of N, O and F, is left out, so its count can be short.", "Energies are from the valence-band top, and states are counted down to −12 eV. A shell may have gaps between its marks, so its centre is a mean and needn't be a level. Weight in a distant band can pull a mark far out, and the centre too.", "The shares of the highest filled and the lowest empty state are means over any states that are degenerate with them. Those within 0.3 eV can differ, since a flatter band nearby can outweigh that state.", "The rest of the states lies in shells that aren't named, such as most elements' outer s, or in no orbital, as between the atoms. Most metals' empty p shells aren't projected on, so their neighbours' counts and shares take in part of that weight.", "The d shell of La is wide enough to take in part of the neighbours' states, so its weight in the filled states can be too high.", "The f shell of La is empty in the free atom, so its count is mixed in from other states, and its weight in the filled states depends much on the projection.", "r²SCAN puts the empty f levels of La too low, so their share of the lowest empty states can be too high.", "The remaining notes are on the crystal's structure and ground state.", "In a wide-gap oxide of Ti, V, Nb, Ta, Mo or W, the gap in r²SCAN is typically 0 to 15% below the measured edge of absorption, by our tests."], "values": {"filled_shells": {"La 5d": {"electrons_per_atom": 1.1, "centre_eV": -2.47, "lower_mark_eV": -3.8, "upper_mark_eV": -0.9}, "La 4f": {"electrons_per_atom": 0.2, "centre_eV": -1.55, "lower_mark_eV": -3.2, "upper_mark_eV": -0.6}, "Ti 3d": {"electrons_per_atom": 1.9, "centre_eV": -2.96, "lower_mark_eV": -3.9, "upper_mark_eV": -1.9}, "O 2p": {"electrons_per_atom": 4.9, "centre_eV": -1.9, "lower_mark_eV": -3.6, "upper_mark_eV": -0.5}}, "shares_within_0.3_eV_of_the_valence_band_top_percent": {"O 2p": 93, "La 5d": 2, "La 4f": 1, "Ti 3d": 1, "the rest": 3}, "shares_within_0.3_eV_of_the_conduction_band_bottom_percent": {"Ti 3d": 73, "O 2p": 11, "La 5d": 7, "La 4f": 7, "the rest": 2}, "shares_of_the_highest_filled_state_percent": {"O 2p": 98, "the rest": 2}, "shares_of_the_lowest_empty_state_percent": {"Ti 3d": 77, "La 5d": 8, "La 4f": 8, "O 2p": 6, "the rest": 2}}, "structure": {"cell": {"a": 5.591, "c": 13.459}, "sites": [["La", "6c", 0, 0, 0.2499], ["Mg", "3a", 0, 0, 0], ["Ti", "3b", 0, 0, 0.5], ["O", "18f", 0.0101, 0.4348, 0.2487]], "relaxed_in": "r²SCAN", "starting_structure": "a calculated one from the Open Quantum Materials Database"}, "ground_state": {"method": "r²SCAN", "program": "our DFT code", "energy_above_hull_meV_per_atom": 6, "magnetic_order": "none"}, "notes_on_the_results": {"notes": ["The remaining notes are on the crystal's structure and ground state.", "The crystal lies 6 meV per atom above another structure of this formula, a measured one (COD 1521493) in space group P2_1/c."]}, "run_times": {"this_property": ["Our DFT code, r²SCAN single point with density of states (10 atoms, 6×6×6 k-mesh, 12×12×12 k-mesh for the density of states): 13 s on 16 vCPUs (AMD EPYC)."]}}